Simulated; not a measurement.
{"material": "MoIr₃ on In₂AsP(110)", "family": "metallic compounds on III–V and II–VI semiconductors", "design": {"semiconductor": "In2AsP", "face": "(110)", "contact": "MoIr3"}, "name": "MoIr₃ on In₂AsP(110)", "semiconductor": "In2AsP", "semiconductor_face": "(110)", "contact": "MoIr3", "contact_structure": "relaxed from COD 1523680", "contact_space_group": "P6_3/mmc", "spin": "none, so any magnetic order is left out", "terminating_element": null, "segregated_element": null, "method": "Periodic cells of alternating semiconductor and contact, each with two interfaces and its own orientation of the contact, which takes the strain. The learned potential PET-MAD chose each cell's endings and arrangement. Our DFT code then relaxed all but the semiconductor's middle in r²SCAN (PAW, 480 eV). A barrier joins r²SCAN's Fermi level to the bulk's HSE06 band edges through the electrostatic potential in that middle, with spin–orbit coupling in the valence edge. It and the interface energy are means of the cell's two interfaces. The interface energy is against the bulk semiconductor and the strained contact, whose strain energy is the learned potential's, at the chemical potentials given, which are in the middle of any range that is left free, and against the pure element for any added atoms. That with no reservoir has each cell at the potentials that favour it least, of those that the two crystals allow with the difference between the two mixed elements held as given. A relaxation has settled once its forces are under 0.12 eV/Å and the next step promises under 0.03 eV, or once they are under 0.35 eV/Å and two steps have gained under 0.03 eV.", "check_against_measurements": {"summary": "This method failed its comparison with measurements on such contacts. Against 47 published barriers of cleanly laid contacts on III–V crystals, nearly all pure metals and two on an antimony-covered face, it was 0.30 eV off (root mean square), and 0.19 eV too low on average. The difference between two contacts on one crystal was 0.22 eV off, which is worse than the 0.17 eV of predicting none, though the difference between two semiconductors under one metal did beat that. These compounds, the ordered alloys and interface energies are unchecked. So these values are this method's, and aren't known to be a real contact's.", "properties": {}}, "notes": ["with one cell, the barrier is that of the arrangement found, and another search could give a different one", "arsenic's chemical potential is against its layers as r²SCAN relaxed them, which lie much further apart than in grey arsenic", "every interface is clean and at 0 K; the search lets the outer 3 to 4 Å of each crystal mix, which for a reactive metal can take up most or all of the contact, as that may be only 11 Å thick", "the search is short and can miss the lowest arrangement, and the barriers have no image lowering or band bending", "the k-mesh is shifted to leave out the zone's centre, so states at a band's very edge aren't sampled; a negative barrier means that the Fermi level lies in the band, and its size is rough", "VASP supplied the band edges' small steps from the k-mesh to the true extrema, and the spin–orbit shift", "the two mixed elements' chemical potentials differ as the energies of formation of InAs and InP do, or as nearly as the contact allows", "In₂AsP is an ordered crystal, which stands for the alloy with equal parts"], "caution": "Some of these results are doubtful; see the notes after them.", "electron_barrier_eV": -0.34, "hole_barrier_eV": 1.09, "hse06_band_gap_eV": 0.75, "interface_energy_J_per_m2": 1.15, "interface_energy_with_no_reservoir_J_per_m2": 1.22, "values_are": "means over the cells", "cells_without_a_result": 0, "barrier_standard_error_eV": 0.14, "barrier_standard_error_is": "from the 0.14 eV by which such a contact's cells usually scatter", "chemical_potentials_against_the_elements_eV": {"In": -0.37, "As": -0.39, "P": -0.37, "Mo": -0.72, "Ir": -0.24}, "cells": [{"contact_face": "(10-10)", "contact_strains_percent": [6.2, -0.6], "area_angstrom2": 102.0, "formula": "As24In52Ir71Mo24P30", "electron_barrier_eV": -0.34, "hole_barrier_eV": 1.09, "interface_energy_J_per_m2": 1.15, "rough_electron_barriers_at_the_semiconductors_upper_and_lower_faces_from_the_field_in_its_middle_eV": [-0.27, -0.41], "k_mesh": [4, 2, 1], "largest_force_eV_per_angstrom": 0.117, "relaxation_settled": true, "thickest_mixed_layer_angstrom": 0.0, "contact_atoms": 95, "contact_atoms_over_3.6_angstrom_from_the_semiconductors": 62, "structure_from_the_learned_potential": {"lattice_angstrom": [[4.248, 6.001, 0.0], [-12.744, 6.001, 0.0], [-4.382, 3.461, 41.726]], "species": ["Ir", "Ir", "Ir", "Ir", "Ir", "Ir", "Ir", "Ir", "Mo", "Mo", "Mo", "Mo", "Ir", "Ir", "Ir", "Ir", "Ir", "Ir", "Ir", "Mo", "Ir", "Mo", "Mo", "Mo", "Ir", "Ir", "Ir", "Ir", "Ir", "Ir", "Ir", "Ir", "P", "P", "P", "P", "P", "P", "In", "In", "In", "In", "In", "In", "In", "As", "In", "As", "As", "As", "P", "P", "P", "In", "P", "In", "In", "In", "As", "As", "As", "As", "In", "In", "In", "In", "In", "P", "In", "P", "In", "P", "In", "P", "As", "As", "As", "As", "In", "In", "In", "In", "In", "P", "In", "P", "In", "P", "In", "P", "As", "As", "As", "As", "In", "In", "In", "In", "In", "P", "In", "P", "In", "P", "In", "P", "As", "In", "In", "As", "In", "As", "In", "As", "In", "In", "P", "P", "In", "P", "In", "P", "As", "As", "As", "In", "In", "In", "In", "As", "In", "In", "In", "P", "P", "P", "P", "In", "Ir", "Ir", "Ir", "Ir", "Ir", "Ir", "Ir", "Mo", "Ir", "Mo", "Mo", "Mo", "Ir", "Ir", "Ir", "Ir", "Ir", "Ir", "Ir", "Mo", "Mo", "Mo", "Mo", "Ir", "Ir", "Ir", "Ir", "Ir", "Ir", "Ir", "Ir", "Ir", "Ir", "Ir", "Ir", "Ir", "Ir", "Ir", "Ir", "Ir", "Ir", "Ir", "Ir", "Mo", "Mo", "Mo", "Mo", "Mo", "Mo", "Mo", "Mo", "Ir", "Ir", "Ir", "Ir", "Ir", "Ir", "Ir", "Ir", "Ir", "Ir", "Ir", "Ir"], "cartesian_positions_angstrom": [[-7.56, 9.442, -16.81], [-6.523, 4.935, -16.802], [-0.165, 1.928, -16.793], [-4.891, 10.195, -16.791], [-3.836, 5.696, -16.764], [1.462, 7.195, -16.774], [-10.203, 8.696, -16.766], [-1.218, 6.424, -16.755], [-11.012, 6.09, -16.026], [-4.648, 3.081, -16.0], [0.66, 4.57, -15.97], [-5.693, 7.553, -15.963], [3.29, 5.293, -16.034], [-2.014, 3.814, -16.035], [-8.357, 6.818, -16.02], [-3.066, 8.313, -16.01], [-5.183, 5.284, -14.505], [-6.22, 9.829, -14.487], [1.176, 2.286, -14.457], [-7.788, 4.576, -14.502], [0.147, 6.822, -14.409], [-1.426, 1.515, -14.438], [-8.868, 9.044, -14.434], [-2.521, 6.08, -14.38], [-8.096, 11.638, -13.786], [-0.712, 4.201, -13.733], [-1.765, 8.704, -13.657], [-9.676, 6.437, -13.654], [-3.283, 3.416, -13.647], [2.04, 4.804, -13.64], [-7.026, 7.252, -13.638], [-4.342, 8.123, -13.564], [-10.373, 8.653, -12.494], [-0.088, 7.882, -12.295], [-6.561, 10.918, -12.294], [-1.519, 2.691, -12.221], [-6.076, 8.662, -12.124], [-2.768, 7.34, -12.006], [-4.48, 5.257, -11.974], [-7.898, 5.674, -11.693], [0.334, 5.41, -11.631], [3.311, 6.074, -11.539], [-10.57, 8.902, -9.694], [-2.204, 8.65, -9.662], [-2.13, 2.991, -9.606], [-4.388, 4.36, -9.544], [-6.349, 9.109, -9.542], [-8.544, 10.597, -9.505], [-8.347, 4.487, -9.448], [0.038, 4.431, -9.3], [-10.593, 7.498, -7.509], [-6.351, 7.552, -7.485], [-2.112, 1.54, -7.468], [-4.295, 6.013, -7.444], [-2.154, 7.423, -7.426], [0.002, 0.093, -7.37], [-8.458, 6.106, -7.375], [0.035, 6.122, -7.328], [-8.496, 4.501, -5.309], [-4.248, 4.501, -5.309], [-8.496, 10.502, -5.309], [0.0, 4.501, -5.309], [-6.372, 8.954, -5.309], [-2.124, 8.954, -5.309], [-10.62, 8.954, -5.309], [-2.124, 2.953, -5.309], [-8.496, 6.048, -3.186], [-6.372, 7.501, -3.186], [-4.248, 6.048, -3.186], [-2.124, 7.501, -3.186], [0.0, 0.047, -3.186], [-10.62, 7.501, -3.186], [0.0, 6.048, -3.186], [-2.124, 1.5, -3.186], [-8.496, 4.501, -1.062], [-4.248, 4.501, -1.062], [-8.496, 10.502, -1.062], [0.0, 4.501, -1.062], [-6.372, 8.954, -1.062], [-2.124, 8.954, -1.062], [-10.62, 8.954, -1.062], [-2.124, 2.953, -1.062], [-8.496, 6.048, 1.062], [-6.372, 7.501, 1.062], [-4.248, 6.048, 1.062], [-2.124, 7.501, 1.062], [0.0, 0.047, 1.062], [-10.62, 7.501, 1.062], [0.0, 6.048, 1.062], [-2.124, 1.5, 1.062], [-8.496, 4.501, 3.186], [-4.248, 4.501, 3.186], [-8.496, 10.502, 3.186], [0.0, 4.501, 3.186], [-6.372, 8.954, 3.186], [-2.124, 8.954, 3.186], [-10.62, 8.954, 3.186], [-2.124, 2.953, 3.186], [-8.496, 6.048, 5.309], [-6.372, 7.501, 5.309], [-4.248, 6.048, 5.309], [-2.124, 7.501, 5.309], [0.0, 0.047, 5.309], [-10.62, 7.501, 5.309], [0.0, 6.048, 5.309], [-2.124, 1.5, 5.309], [-8.473, 4.416, 7.351], [-10.616, 8.987, 7.396], [-6.39, 8.956, 7.412], [-0.024, 4.476, 7.418], [-2.171, 2.955, 7.426], [-8.497, 10.531, 7.446], [-2.082, 8.898, 7.483], [-4.259, 4.531, 7.501], [-8.518, 6.027, 9.368], [-0.027, 0.18, 9.484], [-6.403, 7.432, 9.498], [-10.583, 7.497, 9.506], [-0.013, 6.003, 9.535], [-2.21, 1.516, 9.592], [-4.251, 6.032, 9.681], [-2.094, 7.469, 9.683], [-8.489, 4.303, 11.324], [0.034, 4.181, 11.463], [-8.438, 10.576, 11.538], [-6.42, 8.865, 11.58], [-2.351, 3.041, 11.649], [-10.439, 8.851, 11.668], [-6.247, 2.991, 11.791], [-4.31, 4.755, 11.996], [-8.668, 5.412, 13.582], [-0.169, 5.074, 13.82], [-8.391, 11.579, 13.908], [-9.56, 7.802, 13.949], [-2.418, 2.368, 14.156], [-6.446, 8.344, 14.169], [-2.252, 8.356, 14.386], [-4.565, 5.346, 14.901], [-8.284, 9.129, 15.422], [-0.783, 1.558, 15.543], [0.841, 6.823, 15.549], [-1.934, 6.242, 15.544], [-7.177, 4.47, 15.555], [-5.602, 9.896, 15.576], [1.807, 2.53, 15.589], [-2.65, 3.519, 16.277], [-6.316, 7.214, 16.206], [-9.053, 6.491, 16.279], [-3.76, 8.053, 16.33], [2.608, 5.014, 16.343], [-5.206, 2.788, 16.294], [-0.046, 4.263, 16.366], [-11.644, 5.778, 16.382], [-9.545, 8.77, 17.876], [-3.199, 5.757, 17.893], [-8.508, 4.269, 17.887], [-2.123, 1.292, 17.904], [-0.544, 6.522, 17.825], [-5.826, 5.023, 17.819], [0.519, 2.023, 17.858], [-6.929, 9.537, 17.844], [-7.714, 6.882, 18.587], [-2.414, 8.38, 18.618], [-8.785, 11.388, 18.646], [-5.065, 7.615, 18.637], [-3.967, 3.175, 18.653], [1.34, 4.664, 18.656], [-10.337, 6.148, 18.651], [-1.346, 3.89, 18.674], [-0.809, 1.644, 20.227], [-1.875, 6.145, 20.216], [-7.16, 4.652, 20.18], [-8.24, 9.13, 20.207], [-10.878, 8.394, 20.221], [0.794, 6.91, 20.214], [-4.516, 5.394, 20.226], [-5.579, 9.894, 20.209], [2.653, 5.021, 21.007], [-2.659, 3.523, 21.016], [-3.725, 8.022, 20.983], [-9.022, 6.515, 20.993], [-0.006, 4.275, 21.021], [-5.314, 2.776, 21.013], [-6.375, 7.28, 21.012], [-11.681, 5.779, 21.023], [-9.557, 8.778, 22.558], [-2.133, 1.268, 22.571], [-3.197, 5.78, 22.562], [-8.502, 4.271, 22.566], [0.529, 2.019, 22.577], [-0.543, 6.52, 22.584], [-5.859, 5.019, 22.581], [-6.905, 9.523, 22.59], [-8.757, 11.392, 23.373], [-1.322, 3.908, 23.363], [-2.399, 8.402, 23.35], [-7.703, 6.898, 23.365], [1.322, 4.649, 23.375], [-4.003, 3.146, 23.367], [-5.057, 7.644, 23.363], [-10.36, 6.133, 23.368]]}, "structure_relaxed_in_r2scan": {"lattice_angstrom": [[4.248, 6.001, 0.0], [-12.744, 6.001, 0.0], [-4.373, 3.446, 41.699]], "species": ["Ir", "Ir", "Ir", "Ir", "Ir", "Ir", "Ir", "Ir", "Mo", "Mo", "Mo", "Mo", "Ir", "Ir", "Ir", "Ir", "Ir", "Ir", "Ir", "Mo", "Ir", "Mo", "Mo", "Mo", "Ir", "Ir", "Ir", "Ir", "Ir", "Ir", "Ir", "Ir", "P", "P", "P", "P", "P", "P", "In", "In", "In", "In", "In", "In", "In", "As", "In", "As", "As", "As", "P", "P", "P", "In", "P", "In", "In", "In", "As", "As", "As", "As", "In", "In", "In", "In", "In", "P", "In", "P", "In", "P", "In", "P", "As", "As", "As", "As", "In", "In", "In", "In", "In", "P", "In", "P", "In", "P", "In", "P", "As", "As", "As", "As", "In", "In", "In", "In", "In", "P", "In", "P", "In", "P", "In", "P", "As", "In", "In", "As", "In", "As", "In", "As", "In", "In", "P", "P", "In", "P", "In", "P", "As", "As", "As", "In", "In", "In", "In", "As", "In", "In", "In", "P", "P", "P", "P", "In", "Ir", "Ir", "Ir", "Ir", "Ir", "Ir", "Ir", "Mo", "Ir", "Mo", "Mo", "Mo", "Ir", "Ir", "Ir", "Ir", "Ir", "Ir", "Ir", "Mo", "Mo", "Mo", "Mo", "Ir", "Ir", "Ir", "Ir", "Ir", "Ir", "Ir", "Ir", "Ir", "Ir", "Ir", "Ir", "Ir", "Ir", "Ir", "Ir", "Ir", "Ir", "Ir", "Ir", "Mo", "Mo", "Mo", "Mo", "Mo", "Mo", "Mo", "Mo", "Ir", "Ir", "Ir", "Ir", "Ir", "Ir", "Ir", "Ir", "Ir", "Ir", "Ir", "Ir"], "cartesian_positions_angstrom": [[-7.562, 9.462, -16.812], [-6.535, 4.95, -16.808], [-0.169, 1.955, -16.794], [-4.9, 10.214, -16.782], [-3.837, 5.705, -16.777], [1.464, 7.214, -16.774], [-10.204, 8.719, -16.784], [-1.225, 6.429, -16.755], [-11.027, 6.096, -16.016], [-4.657, 3.08, -16.002], [0.654, 4.577, -15.97], [-5.694, 7.566, -15.953], [3.283, 5.302, -16.05], [-2.025, 3.823, -16.038], [-8.362, 6.844, -16.02], [-3.077, 8.32, -16.005], [-5.182, 5.265, -14.532], [-6.242, 9.848, -14.503], [1.187, 2.289, -14.477], [-7.79, 4.61, -14.507], [0.122, 6.856, -14.436], [-1.425, 1.532, -14.425], [-8.912, 9.058, -14.423], [-2.569, 6.12, -14.385], [-8.135, 11.608, -13.775], [-0.715, 4.244, -13.741], [-1.808, 8.735, -13.63], [-9.677, 6.435, -13.657], [-3.256, 3.447, -13.647], [1.997, 4.895, -13.68], [-7.052, 7.283, -13.65], [-4.371, 8.19, -13.557], [-10.331, 8.675, -12.528], [-0.096, 7.909, -12.325], [-6.576, 10.938, -12.302], [-1.512, 2.724, -12.251], [-6.094, 8.637, -12.108], [-2.805, 7.385, -12.01], [-4.454, 5.225, -11.991], [-7.879, 5.614, -11.75], [0.293, 5.426, -11.612], [3.287, 6.091, -11.556], [-10.534, 8.916, -9.689], [-2.213, 8.646, -9.681], [-2.114, 2.966, -9.622], [-4.374, 4.342, -9.547], [-6.33, 9.094, -9.545], [-8.513, 10.599, -9.528], [-8.342, 4.498, -9.468], [0.053, 4.401, -9.286], [-10.59, 7.492, -7.487], [-6.332, 7.546, -7.459], [-2.104, 1.536, -7.448], [-4.282, 5.999, -7.461], [-2.145, 7.429, -7.419], [0.004, 0.071, -7.393], [-8.444, 6.101, -7.39], [0.041, 6.117, -7.343], [-8.496, 4.501, -5.309], [-4.248, 4.501, -5.309], [-8.496, 10.502, -5.309], [0.0, 4.501, -5.309], [-6.372, 8.954, -5.309], [-2.124, 8.954, -5.309], [-10.62, 8.954, -5.309], [-2.124, 2.953, -5.309], [-8.496, 6.048, -3.186], [-6.372, 7.501, -3.186], [-4.248, 6.048, -3.186], [-2.124, 7.501, -3.186], [0.0, 0.047, -3.186], [-10.62, 7.501, -3.186], [0.0, 6.048, -3.186], [-2.124, 1.5, -3.186], [-8.496, 4.501, -1.062], [-4.248, 4.501, -1.062], [-8.496, 10.502, -1.062], [0.0, 4.501, -1.062], [-6.372, 8.954, -1.062], [-2.124, 8.954, -1.062], [-10.62, 8.954, -1.062], [-2.124, 2.953, -1.062], [-8.496, 6.048, 1.062], [-6.372, 7.501, 1.062], [-4.248, 6.048, 1.062], [-2.124, 7.501, 1.062], [0.0, 0.047, 1.062], [-10.62, 7.501, 1.062], [0.0, 6.048, 1.062], [-2.124, 1.5, 1.062], [-8.496, 4.501, 3.186], [-4.248, 4.501, 3.186], [-8.496, 10.502, 3.186], [0.0, 4.501, 3.186], [-6.372, 8.954, 3.186], [-2.124, 8.954, 3.186], [-10.62, 8.954, 3.186], [-2.124, 2.953, 3.186], [-8.496, 6.048, 5.309], [-6.372, 7.501, 5.309], [-4.248, 6.048, 5.309], [-2.124, 7.501, 5.309], [0.0, 0.047, 5.309], [-10.62, 7.501, 5.309], [0.0, 6.048, 5.309], [-2.124, 1.5, 5.309], [-8.469, 4.418, 7.344], [-10.616, 8.991, 7.406], [-6.387, 8.955, 7.425], [-0.022, 4.488, 7.419], [-2.165, 2.956, 7.436], [-8.494, 10.537, 7.439], [-2.079, 8.894, 7.499], [-4.257, 4.533, 7.485], [-8.512, 6.013, 9.387], [-0.017, 0.174, 9.5], [-6.394, 7.422, 9.481], [-10.572, 7.5, 9.492], [-0.012, 6.01, 9.558], [-2.198, 1.52, 9.581], [-4.245, 6.01, 9.694], [-2.1, 7.481, 9.68], [-8.487, 4.305, 11.343], [0.039, 4.198, 11.473], [-8.414, 10.576, 11.549], [-6.41, 8.856, 11.576], [-2.35, 3.063, 11.647], [-10.426, 8.871, 11.664], [-6.223, 3.018, 11.807], [-4.295, 4.796, 12.022], [-8.667, 5.418, 13.614], [-0.077, 5.05, 13.858], [-8.405, 11.53, 13.945], [-9.59, 7.841, 13.94], [-2.405, 2.367, 14.148], [-6.434, 8.377, 14.173], [-2.243, 8.366, 14.402], [-4.551, 5.352, 14.981], [-8.292, 9.111, 15.429], [-0.8, 1.506, 15.538], [0.848, 6.842, 15.558], [-1.915, 6.263, 15.541], [-7.188, 4.475, 15.58], [-5.587, 9.913, 15.579], [1.804, 2.597, 15.579], [-2.64, 3.477, 16.277], [-6.335, 7.267, 16.225], [-9.079, 6.52, 16.284], [-3.751, 8.052, 16.349], [2.614, 5.022, 16.358], [-5.214, 2.802, 16.32], [-0.074, 4.293, 16.412], [-11.652, 5.761, 16.432], [-9.56, 8.765, 17.885], [-3.206, 5.744, 17.899], [-8.529, 4.267, 17.902], [-2.129, 1.3, 17.909], [-0.548, 6.531, 17.816], [-5.833, 5.015, 17.826], [0.516, 2.025, 17.803], [-6.934, 9.528, 17.85], [-7.729, 6.891, 18.595], [-2.423, 8.376, 18.632], [-8.787, 11.384, 18.67], [-5.056, 7.617, 18.642], [-3.971, 3.182, 18.675], [1.327, 4.681, 18.666], [-10.341, 6.142, 18.675], [-1.347, 3.896, 18.698], [-0.797, 1.642, 20.223], [-1.873, 6.145, 20.219], [-7.156, 4.659, 20.181], [-8.238, 9.13, 20.207], [-10.886, 8.404, 20.224], [0.791, 6.916, 20.221], [-4.515, 5.391, 20.22], [-5.584, 9.906, 20.217], [2.655, 5.02, 21.001], [-2.656, 3.521, 21.013], [-3.729, 8.021, 20.988], [-9.027, 6.509, 20.996], [-0.005, 4.278, 21.022], [-5.315, 2.776, 21.011], [-6.374, 7.274, 21.002], [-11.69, 5.777, 21.025], [-9.567, 8.776, 22.541], [-2.137, 1.27, 22.552], [-3.198, 5.777, 22.545], [-8.506, 4.262, 22.55], [0.525, 2.025, 22.567], [-0.534, 6.517, 22.572], [-5.864, 5.013, 22.565], [-6.91, 9.519, 22.573], [-8.76, 11.4, 23.363], [-1.325, 3.916, 23.347], [-2.401, 8.398, 23.328], [-7.714, 6.9, 23.346], [1.321, 4.653, 23.354], [-4.002, 3.154, 23.346], [-5.059, 7.644, 23.341], [-10.358, 6.135, 23.349]]}}], "notes_on_the_results": {"notes": ["at electron barriers under 0.10 eV the Fermi level is inside r²SCAN's own conduction band, whose electrons may hold the barrier up", "the search could add or remove atoms at the chemical potentials given, as if from a reservoir, and the interface energy includes what that gained; had the two crystals been their only source, with pure elements left over or the alloy's proportions shifted, the same cells would give 1.22 J/m², or less if those elements reacted in turn"]}, "run_times": ["structure search with the learned potential PET-MAD (201 atoms): 1,023 s on 16 vCPUs (AMD EPYC).", "r²SCAN relaxation in our DFT code (201 atoms): 195 s on 60 vCPUs (AMD EPYC).", "r²SCAN single point in our DFT code (201 atoms): 415 s on 60 vCPUs (AMD EPYC)."]}